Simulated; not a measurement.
{"formula": "Na2YbCdSb2", "space_group": "Pmc2_1", "property": "Bader charges", "method": {"name": "r²SCAN+rVV10, with Bader's analysis of the density", "program": "our DFT code", "known_error": "In our tests on over 100 crystals, our DFT code's and VASP's mean charges of an element differed by 0.01 e in the median, and by about 0.3 e at most, in perchlorates, where our DFT code's match a calculation with all the electrons."}, "notes": ["Sites are numbered by element in the order of the structure's list, and are given only where an element's atoms differ by 0.05 e or more.", "A Bader charge is not an oxidation state: in a salt it's usually smaller, and in an alloy it also counts how the atoms share the space.", "Our own script averages the atoms' charges, and gives any maximum of the density on a bond between two like atoms of a non-metal or metalloid to those atoms.", "The values leave out spin–orbit coupling.", "The remaining notes are on the crystal's structure and ground state.", "r²SCAN binds trivalent Yb too weakly, by about 0.6 eV for each Yb atom beyond its usual error, and divalent YbCl₂ by 0.4, in our tests against measurement.", "r²SCAN puts ytterbium's filled 4f states too high, so the real gap may be much wider than r²SCAN's."], "values": {"mean_charges_e": {"Na": 0.81, "Yb": 1.36, "Cd": 0.07, "Sb": -1.52}, "charges_of_unlike_sites_e": {"Sb1": -1.46, "Sb2": -1.58}, "mean_basin_volumes_Å3": {"Na": 10.6, "Yb": 19.1, "Cd": 25.0, "Sb": 48.3}}, "structure": {"cell": {"a": 4.616, "b": 9.124, "c": 7.695}, "sites": [["Na", "2a", 0, 0.1696, 0], ["Na", "2b", 0.5, 0.0773, 0.316], ["Yb", "2a", 0, 0.4441, 0.3753], ["Cd", "2b", 0.5, 0.313, 0.7116], ["Sb", "2a", 0, 0.1573, 0.5961], ["Sb", "2b", 0.5, 0.3811, 0.0911]], "relaxed_in": "r²SCAN+rVV10", "starting_structure": "a calculated one from the Materials Project"}, "ground_state": {"method": "r²SCAN+rVV10", "program": "our DFT code", "energy_above_hull_meV_per_atom": 0, "magnetic_order": "none"}, "run_times": {"this_property": ["Our DFT code, r²SCAN+rVV10 single point with Bader charges (12 atoms, 280 k-points): 43 s on 16 vCPUs (AMD EPYC)."]}}